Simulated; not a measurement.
{"material": "amorphous Si₈₄Ti₁₆ oxide", "nominal_atomic_percent": {"O": 66.67, "Si": 28.0, "Ti": 5.33}, "how_its_cells_were_made": "The learned potential PET-MAD-S 1.6 cooled 6 melts of about 100 atoms (starting temperature 4100 to 4500 K) at 90 to 98 K/ps, with its pressure corrected to DFT's, to 45% of their starting temperature, and then to 300 K in a few ps. VASP, in r²SCAN+rVV10 without spin, then relaxed each glass's atoms and volume at 0 K. Springs kept the hot anions from pairing. So fast a quench leaves more disorder than a real glass has, and the composition may really crystallise or unmix.", "cells": 6, "density": {"method": "The volume that VASP's r²SCAN+rVV10 gave after the learned potential's quench.", "known_error": "It was 4% from the measured density (root mean square) in 45 oxide glasses and dense films.", "g_per_cm3": 2.38}, "thermal_conductivity": {"method": "Calculated by the harmonic theory of Allen and Feldman, in r²SCAN+rVV10 without spin, by our plane-wave PAW DFT code. That relaxed each cell's atoms again at its volume, to 0.003 eV/Å, and found its force constants by perturbation theory, at 500 eV and Γ. They were interpolated to 4×4×4 wavevectors, with the long-ranged forces of the Born charges. A mode's diffusivity sums its couplings to the others by the heat flux, and we gave that sum's delta function a Gaussian's standard deviation of 1.4 to 1.5 meV, which is four spacings of the lower half of the modes. The modes have Bose–Einstein statistics, and the structure is frozen at every temperature. Anharmonicity, the long free paths of sound waves, any electrons' heat and a film's interfaces are left out.", "known_error": "It usually reads low, and it failed its check on films. For about 55 bulk oxide glasses at room temperature, it gave a median 0.8 of the measured value, and 0.65 to 1.1 for eight in ten. About a quarter of those were measured as diffusivities, which we multiplied by our own heat capacities. For 19 oxide and nitride films the median was 0.8 too, but that range was 0.5 to 1.6, and it predicted the changes between one laboratory's films no better than assuming none. In–Zn and In–Ga–Zn oxides read 0.45 to 0.75, and no oxide of Hf or Zr could be checked. Other temperatures are nearly unchecked, and the cold values can be much lower still, as Si₃N₄'s was at 100 K.", "numerical_tests": "In tests on three to fourteen oxide cells each, other k-points, a higher cutoff or HSE06 moved the value at 300 K by under 2%. Twice the atoms moved Al₂O₃'s by 2%, and SiO₂'s by −1 ± 8%. VASP's force constants, with our own sum, agreed within 3% in two cells.", "at_300_k_w_per_m_k": 0.924, "its_standard_error_over_the_cells": 0.01, "by_cell_at_300_k_w_per_m_k": {"1": 0.893, "2": 0.942, "3": 0.875, "4": 0.943, "5": 0.963, "6": 0.931}, "thermal_diffusivity_at_300_k_mm2_per_s": 0.541, "by_temperature_w_per_m_k": {"100 K": 0.486, "150 K": 0.659, "200 K": 0.777, "250 K": 0.861, "300 K": 0.924, "400 K": 1.01, "500 K": 1.07, "600 K": 1.1}}, "minimum_thermal_conductivity": {"method": "Cahill and Pohl's formula, for comparison, with the speeds of sound from Voigt's averages of VASP's r²SCAN+rVV10 elastic constants. For those a learned potential proposed how the ions follow a strain.", "known_error": "For about 75 oxides and nitrides, the value at 300 K was a median 1.0 times the measured one, and 0.7 to 1.6 for eight in ten. Such cells' Young's moduli average about a fifth under the measured ones, so the speeds are probably a tenth low.", "longitudinal_and_transverse_speeds_km_per_s": [5.5, 3.25], "at_300_k_w_per_m_k": 0.98, "at_high_temperature_w_per_m_k": 1.1}, "thermodynamics": {"method": "Our harmonic sums over the same r²SCAN+rVV10 modes of our DFT code, at constant volume.", "known_error": "They weren't checked against measurements. They leave out anharmonicity, expansion, the glass transition and the configurational entropy.", "heat_capacity_j_per_g_k": {"100 K": 0.265, "150 K": 0.41, "200 K": 0.532, "250 K": 0.634, "300 K": 0.719, "400 K": 0.849, "500 K": 0.937, "600 K": 0.997}, "vibrational_entropy_at_300_k_j_per_k_and_mole_of_atoms": 14.9, "zero_point_energy_mev_per_atom": 100.0}, "vibrations": {"method": "Our sums over the same harmonic r²SCAN+rVV10 modes and Allen–Feldman diffusivities of our DFT code, with the cells pooled. A participation ratio is 1 where all atoms share a mode's energy equally.", "known_error": "They weren't checked against measurements. In four cells of various glasses, VASP's wavenumbers agreed within about 5 cm⁻¹ (root mean square). So small a cell describes the lowest band poorly, and overstates a localised mode's participation ratio.", "columns": ["per cent of the modes", "their mean diffusivity in mm²/s", "per cent of the conductivity at 300 K", "their mean participation ratio at Γ", "per cent of the infrared intensity at Γ, by the Born charges of every cell"], "by_wavenumber_per_cm": {"0 to 100": [6.9, 0.96, 20.0, 0.5, 0.0], "100 to 200": [11.7, 0.856, 29.3, 0.52, 0.2], "200 to 300": [12.3, 0.62, 20.7, 0.47, 1.0], "300 to 400": [13.7, 0.407, 13.5, 0.48, 4.3], "400 to 500": [10.9, 0.29, 6.7, 0.44, 9.9], "500 to 600": [5.2, 0.306, 2.8, 0.41, 2.9], "600 to 700": [5.6, 0.304, 2.5, 0.32, 3.4], "700 to 800": [6.7, 0.243, 1.8, 0.27, 6.1], "800 to 900": [6.1, 0.139, 0.8, 0.19, 10.8], "900 to 1000": [5.3, 0.154, 0.6, 0.13, 22.9], "1000 to 1100": [7.3, 0.193, 0.7, 0.21, 27.1], "1100 to 1200": [6.5, 0.268, 0.7, 0.21, 9.6], "1200 to 1300": [1.8, 0.197, 0.1, 0.09, 1.6]}}, "dielectric_response": {"method": "Perturbation theory in r²SCAN+rVV10 by our DFT code, on a shifted 2×2×2 mesh, with the ions' part from the harmonic modes at Γ. One soft mode can dominate that part in a cell, so these are medians over every cell.", "known_error": "These weren't themselves checked against measurements. In 356 oxide cells both constants were a median 2% above those of a method in VASP, whose static constant erred by about 25% against measured oxides. That one was 1.6 to 1.8 times too high for five of nine films with much La or Zr, and only 0.4 to 0.6 of the four highest measured constants, those of Nb₂O₅, SrTa₂O₆, LaLuO₃ and a bismuth borate.", "electronic_dielectric_constant": 2.41, "static_dielectric_constant": 4.68, "mean_born_charges_e": {"O": -1.71, "Si": 3.36, "Ti": 3.74}}, "run_times": ["r²SCAN+rVV10 relaxation, perturbation theory with a field and Allen–Feldman sums in our DFT code, 6 runs (99 to 102 atoms): 322 to 546 s each on 16 vCPUs (AMD EPYC)."]}